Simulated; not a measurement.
{"material": "amorphous SiO₂/largely crystalline HfO₂ with an oxide layer of 50% Al and 50% Eu", "family": "dipole layers between amorphous silica and largely crystalline hafnia", "design": {"dopant": "Eu", "codopant": "Al", "share": 50}, "added_cations_1e14_per_cm2": {"Al": 3.63, "Eu": 3.63}, "method": "Learned potentials made this structure. NEP89 quenched the two films, and PET-MAD relaxed them, and then, with every mass set to 25 u, melted the middle of the stack at 5000 K, held it at 3200 K for 4.5 ps, cooled it to 1400 K in 9 ps and then to 100 K, and relaxed it. r²SCAN in VASP at 420 eV (PAW, Γ point, dipole correction) then relaxed it for up to 12 steps, towards 0.12 eV/Å. Atoms tagged 0 stayed where the potentials put them, and those tagged 2 moved as one body. A threshold shift is the vacuum step of a blank, which is the same stack with a layer of HfO₂, less this stack's. The learned potential is poor for open 4f shells, so it melted Y in place of Eu, and only the DFT relaxation tells the two apart. There Eu is trivalent, with its 4f electrons held in the core, so their levels are left out of the gap. Our DFT code has no PAW file of Eu, Gd or Yb with 4f in the core, so VASP calculated these cells. The undoped ones are our DFT code's.", "check_against_measurements": "This method missed its check: for six elements, differences between mean shifts were 0.32 V off, where 0.25 was allowed and predicting no change gives 0.44. That supports a large change's direction, and not its size. The other quantities are unchecked. Measured with Al alone, in other stacks: +40 mV for each 10¹⁴/cm² (Suarez-Segovia et al., IEEE Electron Device Letters), and +0.12 V for 0.56 nm of its oxide (Zheng et al., IEEE Transactions on Electron Devices, 2022). No measured shift was compared for Eu.", "limits": "There is no silicon channel, gate metal or fixed charge, and the layer was put at the interface by hand. The potentials have no explicit long-range electrostatics. PET-MAD's energies favour large dipoles more than r²SCAN's do, so it probably exaggerates differences between layers. The slab's free faces can set its gap. The melt's height is fixed by an assumed volume for each oxide, which the added thickness mostly repeats.", "note": "This is one small glass. Its step scatters from glass to glass by 0.6 to 1.2 V, depending on the layer, so only the mean of many is a prediction. A state's shares are of its weight inside VASP's PAW spheres, and another division would give other shares.", "zero_of_the_shifts": "The blank only adds HfO₂ to HfO₂, which should shift nothing, yet its vacuum step lies 0.26 ± 0.05 V from that of the stack with no layer, for an unknown cause. So the zero of these shifts is unsure by about that much, and those from the blank were mostly more negative than the measured ones. This layer's mean shift is negative from the blank and positive from the stack with no layer, so the calculation doesn't show which way it moves a threshold.", "threshold_shift_of_all_cells_V": {"mean": -0.202, "standard_error": 0.072, "cells": 128, "mean_from_the_stack_with_no_layer": 0.062}, "r2SCAN": {"vacuum_step_hafnia_less_silica_eV": -1.523, "slab_gap_eV": 3.92, "highest_filled_state_shares": {"O": 0.95, "Si": 0.01, "Hf": 0.01, "Eu": 0.03, "Al": 0.0}, "lowest_empty_state_shares": {"O": 0.15, "Si": 0.0, "Hf": 0.85, "Eu": 0.0, "Al": 0.0}, "threshold_shift_V": -0.096, "largest_force_left_eV_per_angstrom": 0.086, "dopants": {"Al": {"effective_coordination_number": 4.37, "oxygen_bond_angstrom": 1.811, "share_of_its_oxygens_on_Si": 0.56, "share_of_its_oxygens_on_Hf": 0.44}, "Eu": {"effective_coordination_number": 5.7, "oxygen_bond_angstrom": 2.358, "share_of_its_oxygens_on_Si": 0.38, "share_of_its_oxygens_on_Hf": 0.62}}, "Si_O_Si_bridges": 41, "oxygens_on_one_Si": 14, "O_O_bonds": 0}, "structure_from_the_learned_potentials": {"cell_angstrom": [10.5, 10.5, 29.0], "elements": "O O O O O O Si Si O Si Si O Si Si O O O Si O O O O O Si O Si O O O O O O Si O O Si Si Si O Si O O O O Si O O O Si O O Si Si Si O Si O O O Si O Si O O O Si O O O Si O O O Hf O Hf O O Hf O O O O O Hf Hf O O O O O O Hf O Hf O O O O Hf O O O O O O Hf Hf Hf Hf O O Hf O O O Hf Hf O O O Hf O O O Hf Hf Hf O Hf O O O Hf Hf O O Hf O O O O O Hf O O Eu Al Al O O O O O O Eu Al Eu O O O O Eu Al", "tags": "01001011010111000000111110000110010111011001010100001110001000111111111121122112221212221211211211112221111212112222212221212222212112111211211111111111111111111111", "positions_angstrom": [[6.141, 8.973, 7.437], [0.125, 6.03, 14.871], [9.391, 1.949, 9.197], [10.166, 5.298, 6.391], [0.615, 7.689, 10.02], [6.963, 2.756, 8.549], [8.354, 3.209, 9.296], [0.987, 10.269, 13.099], [1.742, 6.793, 5.619], [4.716, 8.788, 10.576], [8.683, 5.002, 6.997], [8.748, 0.818, 11.271], [8.846, 2.343, 11.982], [3.705, 9.137, 13.557], [5.403, 3.307, 6.591], [3.148, 7.397, 7.795], [1.824, 9.548, 8.12], [3.17, 6.574, 6.391], [3.683, 3.306, 8.569], [4.172, 9.455, 9.186], [6.197, 9.401, 11.009], [7.678, 2.384, 13.148], [8.753, 8.449, 11.311], [3.696, 3.159, 10.25], [4.747, 7.208, 10.333], [0.199, 6.823, 6.141], [8.494, 9.266, 6.713], [4.538, 7.1, 5.662], [6.724, 8.22, 5.141], [4.678, 2.069, 10.957], [3.542, 4.994, 15.642], [7.877, 6.436, 6.775], [0.592, 8.653, 8.707], [10.383, 2.756, 12.317], [10.077, 9.801, 9.19], [9.032, 0.444, 9.673], [10.398, 8.211, 11.388], [7.324, 8.742, 12.054], [7.638, 0.006, 8.951], [7.072, 5.8, 12.391], [3.988, 7.729, 14.257], [3.407, 5.007, 6.642], [8.854, 4.558, 8.57], [0.181, 7.191, 12.593], [5.357, 8.448, 6.08], [6.198, 4.797, 13.274], [4.016, 9.436, 6.422], [2.162, 2.894, 10.804], [8.147, 7.855, 5.931], [7.968, 3.675, 6.311], [6.979, 1.038, 6.604], [7.304, 10.127, 7.424], [1.544, 2.649, 12.305], [5.26, 5.691, 10.078], [7.357, 9.891, 13.204], [4.506, 4.257, 7.558], [0.11, 7.644, 7.543], [5.345, 5.358, 8.471], [6.657, 7.378, 12.621], [3.329, 9.028, 7.87], [9.567, 7.525, 5.163], [6.842, 2.643, 6.939], [8.229, 3.394, 10.89], [2.994, 0.009, 16.415], [3.859, 9.197, 11.914], [8.959, 1.597, 16.23], [4.192, 4.661, 10.718], [8.224, 0.219, 15.812], [6.721, 5.587, 10.795], [9.646, 6.659, 13.785], [0.682, 9.598, 11.662], [1.821, 1.124, 12.828], [10.342, 3.546, 23.857], [0.006, 9.149, 18.445], [10.037, 7.428, 19.364], [10.341, 10.237, 22.331], [5.091, 9.118, 22.044], [6.796, 5.166, 20.289], [5.247, 6.419, 19.701], [5.09, 6.396, 21.845], [5.092, 3.867, 22.035], [6.839, 3.547, 23.854], [1.42, 0.195, 18.177], [8.591, 9.122, 22.039], [5.141, 1.387, 19.619], [6.841, 4.985, 22.325], [10.343, 6.353, 23.797], [10.339, 1.103, 23.808], [6.882, 2.422, 19.356], [1.59, 9.117, 22.04], [10.361, 5.071, 20.208], [3.348, 5.588, 20.018], [1.59, 7.644, 23.428], [4.829, 8.295, 19.117], [4.589, 1.1, 15.97], [8.592, 3.872, 22.042], [7.158, 7.473, 19.291], [1.342, 5.22, 18.101], [8.993, 2.098, 17.843], [3.277, 9.208, 18.095], [5.099, 1.146, 21.847], [8.591, 6.399, 21.842], [3.338, 8.793, 23.859], [6.773, 10.484, 20.174], [0.611, 8.549, 16.715], [5.132, 0.104, 17.889], [6.852, 3.794, 17.523], [1.591, 2.398, 23.433], [8.528, 6.143, 19.748], [5.09, 7.646, 23.431], [7.867, 2.781, 15.789], [0.042, 1.617, 15.902], [10.343, 4.983, 22.325], [3.342, 6.35, 23.8], [1.595, 6.394, 21.842], [10.339, 8.794, 23.855], [3.341, 10.231, 22.33], [6.652, 9.125, 18.263], [6.84, 6.353, 23.8], [6.841, 8.795, 23.857], [8.592, 1.151, 21.848], [1.731, 1.421, 19.771], [1.593, 3.864, 22.038], [8.608, 5.662, 12.952], [3.342, 3.544, 23.856], [3.342, 4.983, 22.326], [8.59, 7.649, 23.427], [5.092, 2.399, 23.43], [3.344, 1.102, 23.8], [8.581, 1.095, 19.685], [1.587, 1.144, 21.85], [3.402, 7.588, 16.96], [6.377, 8.272, 16.591], [6.841, 10.237, 22.332], [10.371, 3.76, 18.51], [1.502, 2.639, 17.95], [6.538, 4.774, 15.817], [8.591, 2.399, 23.434], [3.356, 0.049, 20.098], [10.347, 2.45, 19.981], [6.845, 1.104, 23.808], [2.354, 3.601, 13.312], [5.172, 2.59, 17.325], [1.458, 6.433, 19.696], [10.134, 10.361, 13.897], [4.581, 10.442, 14.11], [1.794, 7.311, 15.42], [8.651, 9.658, 14.464], [3.489, 3.581, 14.603], [5.159, 2.588, 14.416], [8.594, 4.791, 18.201], [2.945, 2.351, 15.824], [3.49, 2.579, 19.607], [2.084, 9.299, 13.899], [5.344, 5.253, 18.05], [5.204, 6.611, 15.792], [6.797, 3.58, 14.442], [5.78, 1.128, 12.518], [8.581, 9.942, 18.39], [1.884, 8.298, 19.239], [10.358, 10.432, 20.227], [8.823, 7.93, 14.362], [3.336, 4.082, 17.76], [1.614, 1.309, 16.645]]}, "structure_after_r2SCAN": {"cell_angstrom": [10.5, 10.5, 29.0], "elements": "O O O O O O Si Si O Si Si O Si Si O O O Si O O O O O Si O Si O O O O O O Si O O Si Si Si O Si O O O O Si O O O Si O O Si Si Si O Si O O O Si O Si O O O Si O O O Si O O O Hf O Hf O O Hf O O O O O Hf Hf O O O O O O Hf O Hf O O O O Hf O O O O O O Hf Hf Hf Hf O O Hf O O O Hf Hf O O O Hf O O O Hf Hf Hf O Hf O O O Hf Hf O O Hf O O O O O Hf O O Eu Al Al O O O O O O Eu Al Eu O O O O Eu Al", "tags": "01001011010111000000111110000110010111011001010100001110001000111111111121122112221212221211211211112221111212112222212221212222212112111211211111111111111111111111", "positions_angstrom": [[6.141, 8.973, 7.437], [0.081, 5.668, 14.729], [9.391, 1.949, 9.197], [10.166, 5.298, 6.391], [0.642, 7.625, 9.972], [6.963, 2.756, 8.549], [8.35, 3.208, 9.295], [1.023, 10.132, 13.049], [1.742, 6.793, 5.619], [4.749, 8.732, 10.52], [8.683, 5.002, 6.997], [8.737, 0.765, 11.254], [8.85, 2.286, 11.955], [3.753, 9.005, 13.463], [5.403, 3.307, 6.591], [3.148, 7.397, 7.795], [1.824, 9.548, 8.12], [3.17, 6.574, 6.391], [3.683, 3.306, 8.569], [4.172, 9.455, 9.186], [6.274, 9.239, 10.917], [7.7, 2.28, 13.123], [8.802, 8.282, 11.262], [3.679, 3.101, 10.224], [4.692, 7.15, 10.329], [0.199, 6.823, 6.141], [8.494, 9.266, 6.713], [4.538, 7.1, 5.662], [6.724, 8.22, 5.141], [4.674, 2.008, 10.893], [3.536, 4.811, 15.476], [7.877, 6.436, 6.775], [0.592, 8.653, 8.707], [10.387, 2.691, 12.252], [10.077, 9.801, 9.19], [9.036, 0.437, 9.658], [10.442, 8.083, 11.365], [7.369, 8.573, 11.987], [7.638, 0.006, 8.951], [7.083, 5.651, 12.316], [4.021, 7.527, 13.983], [3.407, 5.007, 6.642], [8.854, 4.558, 8.57], [0.245, 7.071, 12.585], [5.357, 8.448, 6.08], [6.229, 4.685, 13.26], [4.016, 9.436, 6.422], [2.142, 2.777, 10.726], [8.147, 7.855, 5.931], [7.968, 3.675, 6.311], [6.979, 1.038, 6.604], [7.304, 10.127, 7.424], [1.534, 2.544, 12.228], [5.208, 5.637, 10.075], [7.422, 9.703, 13.141], [4.506, 4.257, 7.558], [0.11, 7.644, 7.543], [5.345, 5.358, 8.471], [6.683, 7.228, 12.574], [3.329, 9.028, 7.87], [9.567, 7.525, 5.163], [6.842, 2.643, 6.939], [8.202, 3.347, 10.891], [3.009, -0.181, 16.302], [3.942, 9.25, 11.842], [8.989, 1.375, 16.093], [4.148, 4.605, 10.72], [8.281, -0.019, 15.715], [6.682, 5.483, 10.739], [9.651, 6.423, 13.689], [0.719, 9.482, 11.606], [1.788, 1.025, 12.78], [10.34, 3.183, 23.615], [0.008, 8.816, 18.194], [10.036, 7.105, 19.146], [10.339, 9.873, 22.09], [5.089, 8.755, 21.803], [6.801, 4.833, 20.05], [5.257, 6.144, 19.502], [5.088, 6.033, 21.603], [5.09, 3.503, 21.793], [6.837, 3.184, 23.613], [1.337, -0.096, 17.949], [8.589, 8.758, 21.797], [5.157, 1.081, 19.413], [6.839, 4.622, 22.084], [10.341, 5.989, 23.555], [10.337, 0.74, 23.567], [6.922, 2.082, 19.174], [1.588, 8.753, 21.798], [10.354, 4.752, 20.003], [3.339, 5.283, 19.762], [1.588, 7.281, 23.187], [4.831, 8.0, 18.909], [4.597, 0.888, 15.866], [8.59, 3.508, 21.801], [7.147, 7.154, 19.104], [1.285, 4.94, 17.902], [9.093, 1.755, 17.719], [3.286, 8.934, 17.906], [5.097, 0.782, 21.606], [8.589, 6.035, 21.601], [3.336, 8.429, 23.617], [6.77, 10.155, 19.962], [0.583, 8.225, 16.469], [5.165, -0.183, 17.697], [6.827, 3.558, 17.448], [1.589, 2.034, 23.192], [8.535, 5.835, 19.529], [5.088, 7.282, 23.19], [7.838, 2.519, 15.742], [0.061, 1.501, 15.712], [10.341, 4.62, 22.084], [3.34, 5.986, 23.559], [1.593, 6.03, 21.601], [10.337, 8.43, 23.614], [3.339, 9.867, 22.089], [6.66, 8.825, 18.102], [6.838, 5.99, 23.558], [6.839, 8.431, 23.616], [8.59, 0.788, 21.606], [1.717, 1.078, 19.563], [1.591, 3.501, 21.797], [8.646, 5.501, 12.756], [3.34, 3.18, 23.614], [3.34, 4.619, 22.084], [8.588, 7.285, 23.186], [5.09, 2.036, 23.188], [3.342, 0.738, 23.558], [8.608, 0.747, 19.484], [1.585, 0.781, 21.609], [3.458, 7.381, 16.72], [6.457, 8.062, 16.39], [6.839, 9.873, 22.091], [10.377, 3.429, 18.347], [1.523, 2.338, 17.823], [6.6, 4.534, 15.74], [8.589, 2.035, 23.192], [3.341, -0.31, 19.857], [10.372, 2.132, 19.833], [6.843, 0.741, 23.566], [2.372, 3.493, 13.207], [5.179, 2.324, 17.241], [1.426, 6.138, 19.48], [10.173, 10.114, 13.851], [4.664, 10.243, 14.085], [1.842, 6.96, 15.165], [8.691, 9.404, 14.401], [3.51, 3.374, 14.479], [5.17, 2.411, 14.317], [8.616, 4.465, 18.021], [2.962, 2.142, 15.677], [3.494, 2.216, 19.463], [2.151, 9.187, 13.811], [5.359, 5.003, 17.877], [5.306, 6.402, 15.506], [6.808, 3.38, 14.379], [5.817, 0.954, 12.401], [8.585, 9.604, 18.22], [1.87, 7.978, 18.97], [10.371, 10.088, 20.013], [8.826, 7.673, 14.299], [3.325, 3.859, 17.631], [1.614, 1.083, 16.47]]}, "run_times": ["melt and quench of 2 cells with the learned potential PET-MAD, 64 runs (164 atoms): 2,429 to 6,359 s each on 4 vCPUs (AMD EPYC, Intel Xeon).", "r²SCAN relaxation in VASP, 128 runs (164 atoms): 1,006 to 4,947 s each on 16 vCPUs (AMD EPYC, Intel Xeon).", "HSE06 single point in VASP, 4 runs (164 atoms): 1,212 to 1,855 s each on 16 vCPUs (AMD EPYC)."]}